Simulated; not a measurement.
{"formula": "La2YRh4As3", "space_group": "P-4m2", "property": "orbital make-up of the electronic states", "method": {"name": "r²SCAN, with Löwdin's projections of the states", "program": "our DFT code", "known_error": "In our tests on 61 crystals, our DFT code and VASP agreed within 0.05 eV on a centre and 1 point on a share nine times in ten, but another choice of orbitals often changes a share by 10 to 60% of itself, and typically moves a centre by 0.1 eV, or by 0.3 for an early metal's d and 0.7 for a metal's p."}, "notes": ["Our DFT code projects the states on free atoms' orbitals, made orthogonal by Löwdin's method, and our own script averages over energy, so counts and shares are approximate.", "A shell's centre is the mean energy of the middle 80% of its filled states, over all its element's atoms, and its marks are the means around their 10% and 90% points. Its count includes its share of the bonds, so a formally empty shell has one too.", "Energies are from the Fermi level, and states are counted down to −12 eV, or −17 for La 5d, Y 4d, As 4s and As 4p. A shell may have gaps between its marks, so its centre is a mean and needn't be a level. Weight in a distant band can pull a mark far out, and the centre too.", "Densities of states are of both spins, and are converged to about 5%, except beside narrow peaks and in dips. Those at the Fermi level are averaged over about 0.1 eV, so beside a steep edge they take in its tail.", "The rest of the states lies in shells that aren't named, such as most elements' outer s, or in no orbital, as between the atoms. Most metals' empty p shells aren't projected on, so their neighbours' counts and shares take in part of that weight.", "The d shells of La and Y are wide enough to take in part of the neighbours' states, so their weight in the filled states and at the Fermi level can be too high.", "The f shell of La is empty in the free atom, so its count is mixed in from other states, and its weight in the filled states and at the Fermi level depends much on the projection."], "structure": {"cell": {"a": 4.144, "c": 11.469}, "sites": [["La", "2g", 0, 0.5, 0.2716], ["Y", "1a", 0, 0, 0], ["Rh", "1c", 0.5, 0.5, 0.5], ["Rh", "1d", 0, 0, 0.5], ["Rh", "2g", 0, 0.5, 0.8379], ["As", "1b", 0.5, 0.5, 0], ["As", "2g", 0, 0.5, 0.6243]], "relaxed_in": "r²SCAN", "starting_structure": "a calculated one from the Alexandria database"}, "values": {"filled_shells": {"La 5d": {"electrons_per_atom": 2.1, "centre_eV": -2.75, "lower_mark_eV": null, "upper_mark_eV": -0.5}, "La 4f": {"electrons_per_atom": 0.2, "centre_eV": -1.93, "lower_mark_eV": -4.4, "upper_mark_eV": -0.3}, "Y 4d": {"electrons_per_atom": 2.1, "centre_eV": -2.96, "lower_mark_eV": null, "upper_mark_eV": -0.7}, "Rh 4d": {"electrons_per_atom": 8.3, "centre_eV": -2.74, "lower_mark_eV": -4.8, "upper_mark_eV": -1.3}, "As 4s": {"electrons_per_atom": 1.5, "centre_eV": -11.88, "lower_mark_eV": -12.4, "upper_mark_eV": -8.1}, "As 4p": {"electrons_per_atom": 3.5, "centre_eV": -4.15, "lower_mark_eV": -5.8, "upper_mark_eV": -1.1}}, "states_at_the_fermi_level_per_eV_per_atom": 0.53, "mean_states_per_eV_per_atom_in_ranges_from_the_fermi_level": {"−1.5 to 0 eV": 0.54, "−0.3 to 0 eV": 0.4, "0 to 0.3 eV": 0.68, "0 to 1.5 eV": 0.58}, "shares_at_the_fermi_level_percent": {"Rh 4d": 41, "La 5d": 24, "As 4p": 13, "Y 4d": 10, "La 4f": 3, "As 4s": 1, "the rest": 8}, "states_at_the_fermi_level_per_eV_per_atom_of_its_element": {"La 5d": 0.62, "La 4f": 0.076, "Y 4d": 0.54, "Rh 4d": 0.54, "As 4s": 0.016, "As 4p": 0.23}}, "ground_state": {"method": "r²SCAN", "program": "our DFT code", "energy_above_hull_meV_per_atom": 88, "magnetic_order": "none"}, "notes_on_the_results": {"notes": ["Part of La 5d lies far down, among the s bands, which pull its lower mark down to −7.5 eV, so that isn't given as a value.", "Part of Y 4d lies far down, among the s bands, which pull its lower mark down to −7.5 eV, so that isn't given as a value.", "Within 1.5 eV of the Fermi level the density of states, per eV and atom and averaged over about 0.1 eV, is highest (0.81) at −1.05 eV. Within 1.5 eV of the Fermi level it is lowest (0.33) at +0.70 eV."]}, "run_times": {"this_property": ["Our DFT code, r²SCAN single point with density of states (10 atoms, 243 k-points, 1,536-point k-mesh for the density of states): 70 s on 16 vCPUs (Intel Xeon)."]}}